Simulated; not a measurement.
{"formula": "Sr2IrPtAl4", "space_group": "Amm2", "property": "Bader charges", "method": {"name": "r²SCAN, with Bader's analysis of the density", "program": "our DFT code", "known_error": "In our tests on over 100 crystals, our DFT code's and VASP's mean charges of an element differed by 0.01 e in the median, and by about 0.3 e at most, in perchlorates, where our DFT code's match a calculation with all the electrons."}, "notes": ["A Bader charge is not an oxidation state: in a salt it's usually smaller, and in an alloy it also counts how the atoms share the space.", "Our own script averages the atoms' charges, and gives any maximum of the density on a bond between two like atoms of a non-metal or metalloid to those atoms.", "Electrons between the atoms, as in an electride, count as an atom's unless the density has a maximum there.", "The values leave out spin–orbit coupling."], "structure": {"cell": {"a": 7.336, "b": 4.227, "c": 11.506}, "sites": [["Sr", "2a", 0, 0, 0], ["Sr", "2b", 0.5, 0, 0.0972], ["Ir", "2a", 0, 0, 0.267], ["Pt", "2b", 0.5, 0, 0.829], ["Al", "4c", 0.1849, 0, 0.7323], ["Al", "4c", 0.3088, 0, 0.364]], "relaxed_in": "r²SCAN", "starting_structure": "a calculated one from the Open Quantum Materials Database"}, "values": {"mean_charges_e": {"Sr": 1.36, "Ir": -4.25, "Pt": -3.79, "Al": 1.33}, "mean_basin_volumes_Å3": {"Sr": 20.4, "Ir": 41.5, "Pt": 39.5, "Al": 14.1}}, "ground_state": {"method": "r²SCAN", "program": "our DFT code", "energy_above_hull_meV_per_atom": 0, "magnetic_order": "none"}, "run_times": {"this_property": ["Our DFT code, r²SCAN single point with Bader charges (8 atoms, 540 k-points): 28 s on 4 vCPUs (AMD EPYC)."]}}